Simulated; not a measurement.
{"formula": "CaMg5Sn2", "space_group": "Immm", "property": "plasma frequency and Fermi velocity", "method": {"name": "r²SCAN", "program": "The DFT code and BoltzTraP2 26.3.1", "known_error": "In our tests on 28 metals, its plasma frequencies missed the measured ones by 13% in the median and were mostly too high, most of all in the magnets Fe and FeSn, at 1.7 and 2.6 times the measured."}, "notes": ["BoltzTraP2 interpolated the bands from 560 irreducible k-points. The sums over the Fermi surface are at 300 K, without spin–orbit coupling. The plasma frequency is Drude's, unscreened. All electrons are taken to have one mean free path λ, which isn't calculated. Correlations that make electrons heavier are left out."], "structure": {"cell": {"a": 4.454, "b": 8.533, "c": 10.792}, "sites": [["Ca", "2a", 0, 0, 0], ["Mg", "2d", 0.5, 0, 0.5], ["Mg", "8l", 0, 0.1808, 0.3546], ["Sn", "4j", 0.5, 0, 0.23]], "relaxed_in": "r²SCAN", "starting_structure": "a calculated one from the Alexandria database"}, "values": {"plasma_frequency_eV": 2.93, "rms_fermi_velocity_1e5_m_per_s": 5.05, "resistivity_times_mean_free_path_1e-16_ohm_m2": 31.1, "lowest_plasma_frequency_eV": 2.58, "highest_plasma_frequency_eV": 3.26, "resistivity_times_mean_free_path_along_best_axis_1e-16_ohm_m2": 25.5, "resistivity_times_mean_free_path_along_worst_axis_1e-16_ohm_m2": 40.7}, "ground_state": {"method": "r²SCAN", "program": "dft", "energy_above_hull_meV_per_atom": 84, "magnetic_order": "none"}, "notes_on_the_results": {"notes": ["The plasma frequency is 3.26 eV along c, 2.91 along b and 2.58 along a, with a root mean square of 2.93. On their own k-mesh, these sums have 0.33 states per eV and atom at the Fermi level.", "The resistivity times λ is 25.5 × 10⁻¹⁶ Ω m² along c, 30.8 along b and 40.7 along a, with a harmonic mean of 31.1."]}, "run_times": {"this_property": ["r²SCAN single point with band energies (8 atoms, 288 k-points, bands at 78 k-points): 27 s on 4 vCPUs (AMD EPYC).", "r²SCAN single point with band energies, 4 runs (8 atoms, 288 k-points): from 9 s (bands at 188 k-points) to 16 s (bands at 320 k-points) on 16 vCPUs (AMD EPYC), summing to 54 s.", "BoltzTraP2, band interpolation and Boltzmann transport, 3 runs (8 atoms, 5 bands): from 5 s (78 irreducible k-points) to 6 s (560 irreducible k-points) on 4 vCPUs (AMD EPYC), summing to 16 s.", "Together these used 17 vCPU-minutes."]}}